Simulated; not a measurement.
{"formula": "Cd4Te3S", "space_group": "Pmm2", "property": "Seebeck coefficient against doping and temperature", "of": {"carriers": "electrons"}, "method": {"name": "Boltzmann equation at a constant relaxation time, on r²SCAN's bands with spin–orbit coupling and without rVV10", "program": "The DFT code and BoltzTraP2 26.3.1", "known_error": "In our tests on 18 doped crystals with gaps under 1 eV in r²SCAN, it missed 76 measured coefficients by 24 μV/K in the median, and nine in ten by under 100. Our checks add no k-points between the lines that a note describes, so a value can occasionally be off by several times what they show, above all where many bands cross near an edge, as in a supercell."}, "notes": ["Each mass is that of one parabolic band with as many electrons and the same conductivity or Seebeck coefficient. Those are of the electrons alone, and count the undoped crystal's own among them.", "The values without an axis are for grains of all orientations side by side.", "While one sign of carrier conducts, the coefficient depends on how the relaxation time changes with energy, and not on its length. The second set of values has scattering in proportion to the density of states, which in doped crystals missed measurements by more, nearly always falling short, and sometimes had the wrong sign.", "The highest power factor is sought among the dopings of 10¹⁷ to 10²¹ per cm³ that give the coefficient the carriers' own sign, and leave the Fermi level within 0.5 eV of the gap.", "Doping only moves the Fermi level in the static crystal's bands, which is crude at 10²¹ per cm³. Phonon drag and polarons are left out, and whether the crystal can be so doped or so heated isn't calculated.", "The remaining notes are on the crystal's structure and ground state.", "Without spin–orbit coupling, a narrow gap in r²SCAN+rVV10 of a compound of Sb, Te, Hg or Tl can be too wide as well as too narrow.", "With spin–orbit coupling a gap in r²SCAN+rVV10 is usually too narrow, so it needn't be nearer the real one than the gap without."], "caution": "Some of these results are doubtful; see the notes after them.", "values": {"net_doping_per_cm3": [1e+18, 1e+19, 1e+20, 1e+21], "seebeck_coefficient_microvolt_per_K": {"300 K": [-208, -71, -22, null], "600 K": [-300, -131, -44, null], "900 K": [-354, -179, -65, null]}, "seebeck_coefficient_with_scattering_by_density_of_states_microvolt_per_K": {"300 K": [-158, -34, -1, null], "600 K": [-239, -75, -4, null], "900 K": [-290, -113, -9, null]}, "seebeck_coefficient_by_axis_microvolt_per_K": {"a": {"300 K": [-208, -70, -22, null], "600 K": [-299, -130, -44, null], "900 K": [-349, -178, -67, null]}, "b": {"300 K": [-208, -70, -21, null], "600 K": [-300, -131, -43, null], "900 K": [-357, -178, -64, null]}, "c": {"300 K": [-209, -71, -21, null], "600 K": [-301, -132, -44, null], "900 K": [-356, -180, -65, null]}}, "conductivity_over_relaxation_time_1e18_per_ohm_m_s": {"300 K": [0.25, 2.1, 13, null], "600 K": [0.22, 2.0, 12, null], "900 K": [0.2, 1.8, 12, null]}, "conductivity_over_relaxation_time_by_axis_1e18_per_ohm_m_s": {"a": {"300 K": [0.25, 2.1, 12, null], "600 K": [0.22, 1.9, 12, null], "900 K": [0.2, 1.8, 12, null]}, "b": {"300 K": [0.25, 2.1, 12, null], "600 K": [0.22, 1.9, 12, null], "900 K": [0.2, 1.8, 12, null]}, "c": {"300 K": [0.25, 2.1, 13, null], "600 K": [0.22, 2.0, 13, null], "900 K": [0.2, 1.8, 12, null]}}, "undoped_seebeck_coefficient_microvolt_per_K": {"600 K": -451, "900 K": -312}, "undoped_seebeck_coefficient_with_scattering_by_density_of_states_microvolt_per_K": {"600 K": -678, "900 K": -452}, "undoped_seebeck_coefficient_by_axis_microvolt_per_K": {"a": {"600 K": -206, "900 K": -153}, "b": {"600 K": -684, "900 K": -462}, "c": {"600 K": -548, "900 K": -366}}, "undoped_conductivity_over_relaxation_time_1e18_per_ohm_m_s": {"600 K": 0.0012, "900 K": 0.031}, "undoped_conductivity_over_relaxation_time_by_axis_1e18_per_ohm_m_s": {"a": {"600 K": 0.0015, "900 K": 0.036}, "b": {"600 K": 0.0011, "900 K": 0.027}, "c": {"600 K": 0.0012, "900 K": 0.03}}, "undoped_carriers_of_each_sign_per_cm3": {"600 K": 4500000000000000.0, "900 K": 1.3e+17}, "fermi_level_above_the_conduction_band_bottom_eV": {"300 K": [0.01, 0.14, 0.5, null], "600 K": [-0.04, 0.12, 0.49, null], "900 K": [-0.12, 0.09, 0.47, null]}, "conductivity_mass_in_electron_masses": {"300 K": [0.11, 0.13, 0.23, null], "600 K": [0.13, 0.14, 0.23, null], "900 K": [0.14, 0.16, 0.24, null]}, "seebeck_mass_in_electron_masses": {"300 K": [0.1, 0.11, 0.15, null], "600 K": [0.11, 0.12, 0.16, null], "900 K": [0.12, 0.12, 0.16, null]}, "highest_power_factor_over_relaxation_time_1e10_W_per_m_K2_s": {"300 K": 1.2, "600 K": 3.4, "900 K": 6.1}, "doping_at_that_power_factor_per_cm3": {"300 K": 3e+18, "600 K": 1e+19, "900 K": 2e+19}, "seebeck_coefficient_at_that_power_factor_microvolt_per_K": {"300 K": -135, "600 K": -133, "900 K": -133}, "gap_of_these_bands_eV": 0.8}, "structure": {"cell": {"a": 4.493, "b": 9.017, "c": 6.305}, "sites": [["Cd", "1a", 0, 0, 0], ["Cd", "1b", 0, 0.5, 0.0561], ["Cd", "2h", 0.5, 0.2697, 0.4989], ["Te", "1c", 0.5, 0, 0.2673], ["Te", "2g", 0, 0.2628, 0.7653], ["S", "1d", 0.5, 0.5, 0.2623]], "relaxed_in": "r²SCAN+rVV10", "starting_structure": "a calculated one, made by putting other elements into a structure from the Materials Project or the Crystallography Open Database and relaxing it with the learned potential PET-OMat"}, "ground_state": {"method": "r²SCAN+rVV10", "program": "dft", "energy_above_hull_meV_per_atom": 21, "magnetic_order": "none"}, "notes_on_the_results": {"notes": ["The bands have a gap of 0.80 eV, against a gap of 0.97 eV without spin–orbit coupling.", "Within 0.3 eV of their bottom, the conduction bands have minima at Γ (one valley).", "The sums count the calculated bands' states within 1.2 eV of the band edges, with BoltzTraP2's limit on the Fermi function's argument (fd._FD_XMAX) set to 60. For the second set, our script finds the mean squared velocity at each energy in bins of 0.005 meV, on up to eight randomly shifted k-meshes.", "BoltzTraP2 interpolated the bands from 630 k-points that symmetry leaves distinct, and misses further points near the edges by about 1 meV. The crystal's lattice planes lie up to 9.0 Å apart, so each k-point near a band edge was put on a line of 16 across the zone, at right angles to those planes. As a check, the sums were repeated with lines of half as many, and with a Fourier series that is smoother from one line to the next, each time with other random shifts. That changes the given tables of Seebeck coefficients and conductivities by 1% or less, with a coefficient's size taken as at least 86 μV/K and at most 500.", "The undoped values hang on the gap, and the coefficient above all on the assumption that electrons and holes have the same relaxation time. At 600 K they hold only for a perfect crystal, since a real one's defects can outnumber so few carriers. At 300 K so few carriers cross the gap that they aren't given.", "A null Seebeck coefficient at one doping is where the Fermi level would lie over 0.5 eV beyond the gap, which wasn't calculated.", "The remaining notes are on the crystal's structure and ground state.", "Another structure of this formula, one from Alexandria in space group Pmn2_1, lies 7 meV per atom below the crystal."]}, "run_times": {"this_property": ["r²SCAN single point, 2 runs (8 atoms): 12 s (140 k-points) and 21 s (36 k-points) on 4 vCPUs (AMD EPYC).", "r²SCAN single point with band energies, 3 runs (8 atoms, 96 k-points): from 11 s (bands at 4 k-points) to 65 s (bands at 108 k-points) on 4 vCPUs, summing to 2.0 min.", "r²SCAN+SOC single point with band energies, 2 runs (8 atoms, 80 k-points): 45 s (bands at 36 k-points) and 61 s (bands at 19 k-points) on 4 vCPUs.", "r²SCAN+SOC single point with band energies (8 atoms, 80 k-points, bands at 69 k-points): 4 s on one H100 GPU.", "r²SCAN+SOC single point with band energies, 3 runs (8 atoms, 80 k-points): from 71 s (bands at 73 k-points) to 5.8 min (bands at 232 k-points) on 16 vCPUs (Intel Xeon), summing to 9.6 min.", "BoltzTraP2, band interpolation and Boltzmann transport, 3 runs (8 atoms, 10 bands): from 22 s to 28 s (both of those: 630 irreducible k-points) on 4 vCPUs (AMD EPYC), summing to 74 s.", "BoltzTraP2, band interpolation and search for valleys (8 atoms, 10 bands, 173 irreducible k-points): 8 s on 4 vCPUs (AMD EPYC).", "Together these used 2.9 vCPU-hours and 4 s of an H100."]}}